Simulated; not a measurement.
{"material": "amorphous Ge₄₇Se₃₀Te₂₃", "family": "selector and phase-change alloys", "design": {"base": "Ge", "second": "Te", "second_percent": 23, "third": "Se", "third_percent": 30, "fourth": null, "fourth_percent": 0}, "nominal_atomic_percent": {"Ge": 47.0, "Se": 30.0, "Te": 23.0}, "method": "One cell of this glass, which learned potentials quenched from the melt and DFT then relaxed. One cell's values scatter about the glass's. The melts were cooled under a load, which was chosen to bring six trial glasses near their measured densities. So fast a quench leaves more disorder than a real glass has, and the composition may really crystallise or unmix. VASP then calculated the cells in r²SCAN+rVV10 at one k-point, without spin. A cell counts as relaxed if no force is over 0.15 eV/Å. A learned potential proposes how the ions follow a strain or a field, and directions in which it slides are pinned. That can leave one cell's modulus a fifth too high. The moduli are Voigt's averages, an upper bound. Neighbours are counted within 0.4 Å of the sum of their covalent radii but not across four-membered rings, and their means are over the atoms. The mean bond length averages each kind of bond's median. The formation energy is from the elements' crystals and molecules, whose runs had their own cutoff and k-meshes, with no correction. The electrons' responses are plain r²SCAN's. The spectrum is of independent electrons on a finer mesh, with the empty bands raised by HSE06's shift. Tauc's line is fitted where α is 100,000 to 400,000 per cm. The index is at 1550 nm, from that spectrum alone. The index leaves out the defects' absorption, below the Tauc gap or under 0.25 eV in r²SCAN. A nearly gapless cell's index can be a fifth from the others'.", "check_against_measurements": {"summary": "Against measurements on chalcogenide films and glasses, this method's mean error, and its root-mean-square error in a change, were: density 3% low and 4% (32 cases, and 1 with no value); Young's modulus 14% low and 20% (32 cases); index 7% high and 11% (18 cases); dielectric constant κ 4% high and 24% (8 cases, and 2 with no value); Tauc gap 22% low and 29% (27 cases). Over amorphous materials of all sorts, they were 1% high and 2% for 50 bond lengths, and 1% high and 13% for 53 coordination numbers. Between like materials the Tauc gap did no better than predicting no change. There were too few cases to judge dielectric constant κ. No formation energy or thermal conductivity was compared.", "properties": {"density": {"bar": "met", "least_change_taken_as_resolved": "10%"}, "Young's modulus": {"bar": "missed, with an error in a change of 20%, against a bar of 13% and 44% for predicting no change", "least_change_taken_as_resolved": "22%"}, "refractive index": {"bar": "missed, with an error in a change of 11%, against a bar of 3.5% and 22% for predicting no change", "least_change_taken_as_resolved": "13%"}, "mean bond length": {"bar": "missed, with an error in a change of 2.7% among films, against a bar of 2% and 22% for predicting no change", "least_change_taken_as_resolved": "4%"}, "mean coordination number": {"bar": "missed, with an error in a change of 13% (15% among films), against a bar of 10% and 69% for predicting no change", "least_change_taken_as_resolved": "17%"}}, "failed": {"Tauc gap, between like materials": "an error in a change of 29%, against a bar of 9% and 24% for predicting no change"}}, "atoms_in_the_cell": {"Ge": 47, "Se": 30, "Te": 23}, "density_g_per_cm3": 5.053, "youngs_modulus_gpa": 33.698, "mean_coordination": 2.98, "mean_bond_length_angstrom": 2.57, "formation_energy_ev_per_atom": -0.052, "refractive_index": 4.097, "tauc_gap_ev": 0.551, "bulk_modulus_gpa": 24.542, "shear_modulus_gpa": 13.255, "hse06_gap_between_levels_at_gamma_ev": 0.861, "failures": ["It gave no response to a field. The electrons didn't reach self-consistency."], "structure_from_the_learned_potential": {"cubic_cell_side_angstrom": 14.105, "positions_angstrom": {"Ge": [[14.087, 7.92, 8.194], [9.648, 5.666, 3.378], [3.859, 11.254, 12.1], [4.526, 3.148, 7.69], [7.174, 5.233, 8.974], [5.36, 13.579, 5.248], [12.897, 0.813, 10.553], [9.896, 7.039, 10.729], [12.045, 2.458, 5.556], [3.071, 0.942, 11.605], [0.5, 7.787, 11.429], [12.1, 7.375, 1.22], [10.604, 13.426, 13.813], [8.96, 6.852, 8.469], [7.641, 12.443, 9.212], [13.144, 3.661, 2.616], [7.493, 8.092, 2.311], [3.227, 9.263, 7.613], [11.072, 1.566, 8.886], [0.254, 10.224, 5.396], [8.524, 9.184, 7.882], [0.313, 1.925, 8.487], [8.604, 1.775, 11.376], [4.534, 8.877, 0.141], [2.404, 4.379, 11.096], [3.915, 0.851, 1.735], [12.582, 8.154, 12.921], [5.691, 1.361, 9.067], [0.999, 11.625, 2.197], [3.629, 11.378, 4.594], [7.027, 13.898, 11.209], [8.517, 13.269, 7.043], [6.564, 10.093, 6.711], [2.791, 4.648, 1.552], [12.734, 12.392, 13.091], [1.506, 3.504, 5.016], [10.23, 9.646, 4.387], [9.185, 5.319, 13.353], [0.652, 1.169, 12.179], [9.855, 2.152, 2.279], [0.956, 7.054, 3.739], [7.259, 11.31, 0.683], [5.965, 3.101, 3.676], [11.502, 10.949, 2.512], [6.079, 5.674, 11.242], [2.812, 6.781, 11.721], [12.007, 7.943, 6.692]], "Se": [[4.897, 3.275, 1.38], [6.024, 10.066, 12.791], [7.529, 5.776, 1.921], [2.57, 10.098, 13.902], [13.737, 6.192, 9.814], [10.586, 6.043, 6.983], [13.202, 12.084, 3.949], [4.275, 3.019, 11.683], [2.494, 13.214, 3.354], [0.282, 13.849, 14.061], [5.015, 8.601, 5.864], [4.135, 6.569, 13.77], [6.876, 0.907, 6.704], [8.873, 9.407, 0.929], [1.86, 9.577, 3.562], [10.907, 5.096, 11.53], [12.439, 3.401, 8.117], [13.234, 4.756, 4.75], [8.624, 10.371, 9.904], [1.72, 7.479, 6.676], [8.328, 8.083, 4.578], [12.149, 1.498, 2.98], [10.635, 9.973, 6.902], [5.3, 9.055, 2.393], [7.896, 7.173, 12.149], [11.151, 8.997, 11.203], [5.85, 5.036, 7.01], [13.222, 10.292, 14.074], [12.181, 8.063, 4.286], [2.126, 11.52, 6.572]], "Te": [[5.307, 11.659, 8.354], [8.618, 2.951, 8.993], [6.36, 0.453, 2.885], [0.824, 9.815, 9.792], [9.807, 13.142, 2.186], [11.01, 1.661, 12.642], [0.57, 6.767, 1.093], [4.503, 13.704, 13.356], [12.519, 12.37, 10.531], [9.114, 3.281, 4.611], [11.032, 13.924, 6.733], [3.307, 5.736, 3.948], [4.547, 7.74, 10.096], [7.762, 11.746, 4.998], [3.919, 2.001, 5.379], [0.334, 0.994, 6.009], [1.374, 2.458, 2.443], [8.718, 12.154, 12.605], [3.249, 0.025, 9.214], [0.406, 3.707, 12.658], [7.48, 3.261, 13.143], [11.283, 4.72, 1.058], [2.127, 4.149, 8.383]]}}, "structure_relaxed_by_dft": {"cubic_cell_side_angstrom": 14.203, "positions_angstrom": {"Ge": [[0.01, 7.978, 8.312], [9.378, 5.689, 3.418], [3.86, 11.274, 12.069], [4.693, 3.252, 7.764], [7.231, 5.344, 9.072], [5.42, 13.516, 5.375], [13.03, 0.732, 10.604], [9.964, 7.084, 10.815], [12.135, 2.711, 5.825], [3.133, 0.884, 11.625], [0.532, 7.71, 11.618], [12.062, 7.485, 1.275], [10.764, 13.475, 13.905], [9.047, 6.922, 8.546], [7.813, 12.56, 9.232], [13.221, 4.009, 2.773], [7.527, 8.319, 2.274], [3.248, 9.476, 7.666], [11.143, 1.499, 9.015], [0.294, 10.305, 5.405], [8.609, 9.256, 7.95], [0.333, 2.026, 8.671], [8.711, 1.791, 11.493], [4.588, 8.964, 0.053], [2.469, 4.35, 11.184], [3.675, 0.589, 1.639], [12.637, 8.153, 13.037], [5.771, 1.323, 9.089], [0.926, 11.683, 2.16], [3.662, 11.404, 4.544], [7.147, 13.998, 11.229], [8.715, 13.408, 7.074], [6.614, 10.159, 6.805], [2.861, 4.677, 1.635], [12.852, 12.344, 13.136], [1.618, 3.737, 5.15], [10.331, 9.727, 4.386], [9.261, 5.263, 13.403], [0.703, 1.076, 12.214], [9.93, 2.164, 2.098], [0.912, 7.169, 3.878], [7.269, 11.451, 0.584], [6.009, 2.579, 3.503], [11.551, 11.024, 2.487], [6.106, 5.692, 11.31], [2.868, 6.75, 11.834], [12.104, 7.992, 6.75]], "Se": [[5.058, 3.419, 1.503], [6.068, 10.154, 12.772], [7.428, 6.011, 1.87], [2.581, 10.09, 13.896], [13.895, 6.197, 9.869], [10.667, 6.083, 7.045], [13.291, 12.12, 3.931], [4.341, 2.976, 11.746], [2.45, 13.32, 3.316], [0.379, 13.753, 14.062], [4.978, 8.781, 5.864], [4.228, 6.633, 13.867], [6.937, 0.871, 6.736], [8.914, 9.578, 0.863], [1.899, 9.662, 3.536], [10.964, 5.112, 11.618], [12.498, 3.455, 8.448], [13.502, 4.961, 5.043], [8.775, 10.474, 9.955], [1.779, 7.613, 6.792], [8.356, 8.251, 4.53], [12.111, 1.822, 3.18], [10.711, 10.04, 6.899], [5.31, 9.234, 2.316], [7.993, 7.167, 12.287], [11.281, 9.014, 11.241], [6.021, 5.112, 7.029], [13.443, 10.26, 14.089], [12.231, 8.121, 4.324], [2.162, 11.655, 6.528]], "Te": [[5.434, 11.716, 8.496], [8.606, 3.043, 9.135], [6.154, 0.048, 2.76], [0.898, 9.772, 10.016], [9.959, 13.317, 2.175], [11.158, 1.633, 12.77], [0.412, 6.719, 1.221], [4.55, 13.648, 13.381], [12.551, 12.398, 10.591], [8.497, 3.171, 4.331], [11.276, 14.106, 6.707], [3.301, 5.842, 4.032], [4.581, 7.649, 10.123], [7.765, 11.849, 5.088], [4.106, 2.178, 5.361], [0.174, 1.133, 6.136], [1.289, 2.62, 2.614], [8.822, 12.286, 12.659], [3.255, 0.009, 9.215], [0.513, 3.623, 12.781], [7.579, 3.202, 13.368], [11.153, 4.854, 1.156], [2.241, 4.217, 8.437]]}}, "run_times": ["melt and quench on a learned NEP in LAMMPS, and an anneal on PET-MAD-S 1.6, 6 runs (100 atoms): 951 to 995 s each on 4 vCPUs (AMD EPYC).", "r²SCAN+rVV10 relaxation in VASP, 6 runs (100 atoms): 375 to 974 s each on 16 vCPUs (AMD EPYC).", "r²SCAN response to a field in VASP, 2 runs (100 atoms): 2,361 to 2,533 s each on 16 vCPUs (AMD EPYC).", "r²SCAN+rVV10 force constants in VASP, 2 runs (100 atoms): 327 to 810 s each on 16 vCPUs (AMD EPYC, Intel Xeon).", "r²SCAN+rVV10 elastic constants in VASP, 6 runs (100 atoms): 532 to 1,382 s each on 16 vCPUs (AMD EPYC, Intel Xeon).", "HSE06 levels in VASP, 4 runs (100 atoms): 115 to 309 s each on 16 vCPUs (AMD EPYC, Intel Xeon).", "r²SCAN optical spectrum in VASP, 4 runs (100 atoms): 393 to 788 s each on 16 vCPUs (AMD EPYC, Intel Xeon).", "r²SCAN response to a field in VASP, with no result, 2 runs: 3,949 to 7,659 s each on 16 vCPUs (AMD EPYC, Intel Xeon)."]}